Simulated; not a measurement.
{"material": "amorphous Hf₀.₈Si₀.₂O₂ on GaAs", "family": "amorphous insulators on silicon, germanium and other cubic channels", "design": {"channel": "GaAs", "host": "Hf", "guest": "Si", "share": 0.2, "nitrogen": 0}, "what": "one cell of amorphous Hf₀.₈Si₀.₂O₂", "formula": "Hf28O70Si7", "method": "Quenched from the melt with the learned potential PET-MAD, which also gave the vibrations, and relaxed with its cell in r²SCAN (our DFT code). The gap with vibrations is from one snapshot, so its difference from the gap at rest is noisy. A gap is at Γ. It passes over one filled level for every 20 anions, and up to as many empty ones that are spread over fewer than ten atoms. The optical permittivity is from r²SCAN in VASP.", "check_against_measurements": {"summary": "This method failed its check, against internal photoemission from one group on 12 channels and photoemission from seven groups on silicon. Between channels, a change in the insulator's conduction edge over the channel's valence edge was 0.68 eV off (root mean square), where 0.5 was allowed and predicting no change gives 0.70. A change of insulator was 0.69 eV off for electrons, against 0.64, and 0.87 for holes, against 0.92. Without silica, both were about twice as far off as predicting no change. Against internal photoemission, the conduction edges of insulators other than silica lay 0.5 eV too low on silicon, on average, and 0.5 eV too high on germanium. Barriers for holes were 0.7 eV too high on average, and Al₂O₃'s and HfO₂'s on silicon 0.9 to 2.3 eV too high. Nine of the alloy channels weren't compared, SiGe among them. The channel's gap, which the barrier for electrons subtracts, is unchecked, as are the density, the permittivity and the bonds.", "properties": {}}, "caveats": ["By our own rule, a cell is partly crystallised if its cations' strongest Bragg peak is over half a perfect crystal's. Glassy ones have 0.15 to 0.4 of it, and some lie between.", "The hybrid's gaps of these glasses can miss those of real films by about 2 eV either way. Silica's is 9.9 eV against a measured 8.9 (Afanas'ev and Stesmans, 2000)."], "quench_ps": 13.8, "partly_crystallised": false, "density_g_cm3": 7.888, "optical_permittivity_zz": 3.809, "gap_ev": {"r2scan": 4.532, "hse06": 5.609, "dielectric_dependent_pbe0": 6.488, "dielectric_dependent_pbe0_with_vibrations": 6.278}, "cations": {"Hf": {"anions_around": 6.536, "median_bond_angstrom": 2.117}, "Si": {"anions_around": 4.143, "median_bond_angstrom": 1.632}}, "largest_force_left_ev_angstrom": 0.047, "structure_from_learned_potential": {"lattice_angstrom": [[11.072, 0.0, 0.0], [0.0, 11.072, 0.0], [0.0, 0.0, 11.072]], "sites_fractional": [["O", 0.5026, 0.9572, 0.4632], ["Hf", 0.0994, 0.0844, 0.4327], ["Hf", 0.2607, 0.2903, 0.2811], ["O", 0.337, 0.6621, 0.3845], ["Hf", 0.5299, 0.3135, 0.4467], ["Hf", 0.5793, 0.8365, 0.583], ["O", 0.5855, 0.2743, 0.0799], ["O", 0.116, 0.3112, 0.6718], ["O", 0.7674, 0.1336, 0.9866], ["O", 0.1066, 0.0506, 0.6207], ["O", 0.1428, 0.2701, 0.439], ["O", 0.314, 0.0333, 0.7262], ["O", 0.7825, 0.8131, 0.0653], ["Si", 0.9627, 0.3204, 0.1285], ["O", 0.4949, 0.2465, 0.6205], ["Si", 0.108, 0.7002, 0.7456], ["Hf", 0.9987, 0.6438, 0.5147], ["Hf", 0.1753, 0.1737, 0.7668], ["Hf", 0.1662, 0.0796, 0.0925], ["Hf", 0.2427, 0.8941, 0.6288], ["O", 0.5566, 0.6728, 0.4924], ["O", 0.1087, 0.9004, 0.1414], ["O", 0.956, 0.8455, 0.5557], ["O", 0.7135, 0.833, 0.4661], ["O", 0.1883, 0.7085, 0.6172], ["Hf", 0.4709, 0.4058, 0.7096], ["Hf", 0.3884, 0.6265, 0.5481], ["O", 0.635, 0.6511, 0.9738], ["O", 0.5285, 0.0299, 0.1892], ["Si", 0.7027, 0.1174, 0.6411], ["O", 0.6939, 0.2056, 0.5209], ["O", 0.3453, 0.261, 0.7923], ["O", 0.7963, 0.0092, 0.2432], ["O", 0.9224, 0.1266, 0.4225], ["O", 0.9774, 0.0441, 0.0512], ["Hf", 0.9198, 0.8793, 0.1614], ["O", 0.6381, 0.2331, 0.3005], ["Hf", 0.8118, 0.613, 0.0604], ["Hf", 0.7715, 0.5804, 0.7282], ["O", 0.1126, 0.4994, 0.5175], ["O", 0.8532, 0.789, 0.3126], ["O", 0.9341, 0.2751, 0.9893], ["O", 0.5961, 0.0134, 0.6664], ["Hf", 0.4078, 0.2892, 0.9808], ["Hf", 0.4717, 0.1187, 0.761], ["O", 0.9308, 0.3524, 0.5169], ["O", 0.7378, 0.4411, 0.05], ["O", 0.4006, 0.7983, 0.6327], ["O", 0.297, 0.4391, 0.9433], ["Hf", 0.9514, 0.9547, 0.7103], ["O", 0.6748, 0.7553, 0.722], ["O", 0.2422, 0.9414, 0.454], ["O", 0.3222, 0.226, 0.1277], ["O", 0.0854, 0.256, 0.1782], ["O", 0.0948, 0.7082, 0.3751], ["Hf", 0.7101, 0.8144, 0.8936], ["O", 0.4055, 0.6463, 0.9093], ["Hf", 0.6809, 0.1252, 0.161], ["Hf", 0.6234, 0.4168, 0.1997], ["O", 0.294, 0.979, 0.0187], ["O", 0.9669, 0.6959, 0.1272], ["O", 0.6958, 0.5948, 0.2194], ["Hf", 0.4081, 0.0264, 0.3426], ["O", 0.9171, 0.5659, 0.358], ["O", 0.4349, 0.4499, 0.5262], ["O", 0.17, 0.1759, 0.9404], ["O", 0.8472, 0.2816, 0.2169], ["O", 0.5545, 0.8918, 0.935], ["O", 0.8164, 0.6115, 0.5521], ["O", 0.0258, 0.9425, 0.3408], ["Hf", 0.3539, 0.5803, 0.2302], ["Si", 0.5011, 0.6325, 0.0186], ["Hf", 0.741, 0.654, 0.3894], ["O", 0.8171, 0.0308, 0.6072], ["O", 0.21, 0.4638, 0.252], ["O", 0.2116, 0.6796, 0.178], ["O", 0.3365, 0.5327, 0.7209], ["O", 0.3924, 0.205, 0.3905], ["O", 0.4475, 0.409, 0.2911], ["O", 0.215, 0.0948, 0.2845], ["O", 0.6831, 0.4279, 0.3901], ["O", 0.3538, 0.8882, 0.2429], ["O", 0.6862, 0.1911, 0.765], ["Hf", 0.8164, 0.2817, 0.4033], ["Hf", 0.8542, 0.9394, 0.4243], ["Hf", 0.4432, 0.9123, 0.0719], ["Si", 0.9147, 0.1307, 0.952], ["O", 0.8441, 0.9196, 0.8408], ["O", 0.8021, 0.4203, 0.8031], ["O", 0.1728, 0.6345, 0.8574], ["O", 0.9751, 0.1151, 0.8164], ["O", 0.1052, 0.8496, 0.7647], ["O", 0.8329, 0.6577, 0.8868], ["Hf", 0.1875, 0.8348, 0.2869], ["Hf", 0.057, 0.5828, 0.2365], ["O", 0.5439, 0.3678, 0.8737], ["O", 0.9841, 0.6385, 0.705], ["Hf", 0.7149, 0.3164, 0.9124], ["O", 0.4828, 0.5062, 0.0954], ["Si", 0.2977, 0.5582, 0.8628], ["Si", 0.0753, 0.3617, 0.5412], ["O", 0.9671, 0.4668, 0.1224], ["O", 0.4756, 0.1263, 0.9338], ["O", 0.4537, 0.7258, 0.1223], ["O", 0.6064, 0.5145, 0.6909]]}, "structure_after_r2scan": {"lattice_angstrom": [[10.638, -0.061, 0.172], [-0.061, 10.813, 0.325], [0.172, 0.325, 11.568]], "sites_fractional": [["O", 0.5291, 0.9875, 0.4696], ["Hf", 0.1046, 0.0809, 0.4461], ["Hf", 0.2688, 0.2968, 0.282], ["O", 0.33, 0.6705, 0.3886], ["Hf", 0.5358, 0.3166, 0.4464], ["Hf", 0.6038, 0.8482, 0.5687], ["O", 0.5846, 0.2774, 0.0853], ["O", 0.1579, 0.2956, 0.6788], ["O", 0.7722, 0.1468, 0.9827], ["O", 0.1128, 0.0532, 0.6246], ["O", 0.166, 0.2661, 0.4472], ["O", 0.3116, 0.004, 0.7569], ["O", 0.7653, 0.8144, 0.0427], ["Si", 0.9722, 0.3262, 0.121], ["O", 0.5159, 0.2219, 0.6065], ["Si", 0.0934, 0.6892, 0.7186], ["Hf", 0.9944, 0.5613, 0.493], ["Hf", 0.1883, 0.1525, 0.7857], ["Hf", 0.163, 0.0805, 0.1178], ["Hf", 0.2503, 0.891, 0.6343], ["O", 0.5566, 0.6648, 0.491], ["O", 0.0825, 0.9178, 0.2047], ["O", 0.8176, 0.9188, 0.5704], ["O", 0.689, 0.8311, 0.4117], ["O", 0.2027, 0.7058, 0.6126], ["Hf", 0.485, 0.3751, 0.7102], ["Hf", 0.3787, 0.6172, 0.5523], ["O", 0.6216, 0.649, 0.9573], ["O", 0.5413, 0.0297, 0.1978], ["Si", 0.6716, 0.1646, 0.6444], ["O", 0.7106, 0.244, 0.5143], ["O", 0.37, 0.228, 0.8002], ["O", 0.8076, 0.0075, 0.2313], ["O", 0.9263, 0.1312, 0.4101], ["O", 0.9838, 0.0368, 0.0453], ["Hf", 0.9057, 0.8731, 0.1399], ["O", 0.6451, 0.2422, 0.3013], ["Hf", 0.8104, 0.6171, 0.0374], ["Hf", 0.7791, 0.5785, 0.7164], ["O", 0.1706, 0.4898, 0.5293], ["O", 0.8671, 0.7756, 0.2971], ["O", 0.963, 0.2763, 0.9922], ["O", 0.6107, 0.0154, 0.6782], ["Hf", 0.3791, 0.2786, 0.9779], ["Hf", 0.4854, 0.0631, 0.8096], ["O", 0.9668, 0.3646, 0.5316], ["O", 0.7352, 0.4455, 0.0466], ["O", 0.4175, 0.8006, 0.6231], ["O", 0.2676, 0.4252, 0.935], ["Hf", 0.9203, 0.9954, 0.695], ["O", 0.6737, 0.7427, 0.7127], ["O", 0.2666, 0.9451, 0.4648], ["O", 0.3282, 0.2205, 0.1411], ["O", 0.091, 0.2614, 0.1838], ["O", 0.0755, 0.6742, 0.3753], ["Hf", 0.6997, 0.8141, 0.871], ["O", 0.3753, 0.6464, 0.9162], ["Hf", 0.69, 0.143, 0.1665], ["Hf", 0.6163, 0.4244, 0.1943], ["O", 0.2746, 0.9613, 0.0458], ["O", 0.9675, 0.7021, 0.1015], ["O", 0.6937, 0.6023, 0.2044], ["Hf", 0.4202, 0.0267, 0.3482], ["O", 0.9333, 0.4839, 0.3408], ["O", 0.4331, 0.4373, 0.5379], ["O", 0.2026, 0.1752, 0.9564], ["O", 0.8495, 0.2826, 0.2064], ["O", 0.532, 0.9002, 0.9073], ["O", 0.812, 0.6061, 0.5224], ["O", 0.0363, 0.9076, 0.429], ["Hf", 0.3549, 0.5996, 0.2353], ["Si", 0.4829, 0.6348, 0.0104], ["Hf", 0.7135, 0.6483, 0.3787], ["O", 0.8209, 0.1416, 0.6702], ["O", 0.2093, 0.4733, 0.2406], ["O", 0.2072, 0.7015, 0.1896], ["O", 0.3556, 0.5236, 0.728], ["O", 0.4012, 0.2057, 0.3848], ["O", 0.4411, 0.4229, 0.2982], ["O", 0.2126, 0.0954, 0.2978], ["O", 0.6817, 0.4438, 0.3756], ["O", 0.355, 0.8903, 0.2527], ["O", 0.6271, 0.2168, 0.7782], ["Hf", 0.8399, 0.3093, 0.3908], ["Hf", 0.8508, 0.9321, 0.396], ["Hf", 0.4443, 0.9304, 0.0777], ["Si", 0.9257, 0.1385, 0.9532], ["O", 0.8316, 0.9353, 0.8335], ["O", 0.8067, 0.426, 0.8184], ["O", 0.1539, 0.6187, 0.8291], ["O", 0.9979, 0.1179, 0.8295], ["O", 0.0734, 0.8378, 0.7283], ["O", 0.8353, 0.6658, 0.8682], ["Hf", 0.1872, 0.8262, 0.3251], ["Hf", 0.0529, 0.587, 0.2189], ["O", 0.5195, 0.3889, 0.8885], ["O", 0.9776, 0.6131, 0.6686], ["Hf", 0.694, 0.3258, 0.9187], ["O", 0.4661, 0.5108, 0.0986], ["Si", 0.2862, 0.5484, 0.8535], ["Si", 0.1201, 0.3495, 0.5543], ["O", 0.9749, 0.475, 0.1032], ["O", 0.4737, 0.1064, 0.9741], ["O", 0.452, 0.7361, 0.1077], ["O", 0.63, 0.48, 0.6745]]}, "run_times": ["r²SCAN and HSE06 on the channel's crystal in our DFT code (8 atoms): 46 s on 16 vCPUs (Intel Xeon).", "melt, quench and vibrations of the glass with PET-MAD, 6 runs (105 atoms): 2,193 to 2,435 s each on 4 vCPUs (AMD EPYC).", "r²SCAN relaxation of the glass in our DFT code, 6 runs (105 atoms): 224 to 977 s each on 16 vCPUs (AMD EPYC, Intel Xeon).", "levels of the glass in our DFT code, once with HSE06 and twice with dielectric-dependent PBE0, 6 runs (105 atoms): 405 to 776 s each on 16 vCPUs (AMD EPYC, Intel Xeon).", "melt and quench of the insulator on the channel with PET-MAD, 10 runs (235 atoms): 507 to 1,144 s each on 16 vCPUs (AMD EPYC, Intel Xeon).", "r²SCAN relaxation of the stack in our DFT code, 10 runs (235 atoms): 318 to 927 s each on 16 vCPUs (AMD EPYC, Intel Xeon)."]}